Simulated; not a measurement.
{"formula": "Bi2W2O9", "space_group": "Pbcn", "property": "point defect", "of": {"defect": "Sn on Bi's site"}, "method": {"name": "HSE06 supercell at one k-point, with the atoms held where r²SCAN left them after a search in PBEsol, and corrected for its size", "program": "VASP 6.6.1, with our DFT code for the band gap and the permittivities, and pydefect 0.10.1 for the correction", "known_error": "Twenty donors' levels were 0.13 eV from measured ones on average, but the eight deeper than 0.1 eV were 0.3 off and the worst 1.2."}, "notes": ["Charges from +1 to −1 were calculated, in a supercell of 208 atoms whose images lie 10.9 Å apart. There, at one mean-value k-point, away from Γ, VASP relaxed eight defect structures with PBEsol, and then, with r²SCAN, the best at each charge that the defect held. A relaxation stops, often at its first step in the second functional, once it is predicted to gain under 4 meV more in the first or 8 meV in the second, and that gain is counted. One that runs out of steps may have up to 50 meV left. The size correction (after Kumagai and Oba) uses a static permittivity of 31 to 56 by axis.", "Only the nearest neighbours are listed, so longer bonds may be left out.", "In such a compound of Bi and W, HSE06's gap may be too wide as well as too narrow, and the levels' depths err with it."], "structure": {"cell": {"a": 23.837, "b": 5.437, "c": 5.458}, "sites": [["Bi", "8d", 0.1963, 0.2282, 0.134], ["W", "8d", 0.0764, 0.2543, 0.6666], ["O", "4c", 0, 0.6911, 0.25], ["O", "8d", 0.0655, 0.0423, 0.4256], ["O", "8d", 0.0879, 0.4695, 0.9937], ["O", "8d", 0.1514, 0.1809, 0.7269], ["O", "8d", 0.2498, 0.0121, 0.414]], "relaxed_in": "r²SCAN", "starting_structure": "a measured one from the Crystallography Open Database"}, "values": {"host_band_gap_eV": 3.57, "stable_charges": [1, -1], "transition_levels": [{"charges": "+1/-1", "above_valence_band_eV": 2.35, "below_conduction_band_eV": 1.22}]}, "ground_state": {"method": "r²SCAN", "program": "our DFT code", "energy_above_hull_meV_per_atom": 0, "magnetic_order": "none"}, "notes_on_the_results": {"notes": ["VASP then ran HSE06 on three of the defect's structures and on the perfect cell, with the atoms held. Those are the states that were stable in r²SCAN or might become so, and the hybrid hasn't tested any other charge. The valence-band top is the perfect cell's highest level, moved by r²SCAN's step from its k-point to the true top, and the gap of 3.6 eV is HSE06's by our DFT code. These values leave out spin–orbit coupling, which narrows the ground state's gap by 0.09 eV.", "As the Fermi level rises through the gap, the defect's charge goes from +1 to −1. (+1/−1) lies 2.35 eV above the valence-band top and 1.22 eV below the conduction-band bottom. It takes more than one electron at once (negative U), and there the charge 0 lies 0.18 eV higher.", "Counting from the valence-band top, the study from r²SCAN's energies, in the same gap, has (+1/−1) at 2.34 eV.", "At a charge of −1, it has 6 O at 2.23 to 2.65 Å, where Bi had 6 O at 2.18 to 2.52 Å. At a charge of +1, it has 6 O at 2.04 to 2.25 Å, where Bi had 6 O at 2.18 to 2.52 Å, and lies 0.3 Å off the site.", "The remaining notes are on the crystal's structure and ground state.", "Without spin–orbit coupling, a wide gap in r²SCAN of an oxide of Bi is typically within about 10% of the measured edge of absorption."]}, "run_times": {"this_property": ["Our DFT code, r²SCAN single point (52 atoms, 18 k-points): 34 s on 4 vCPUs (AMD EPYC).", "Our DFT code, HSE06 single point with band energies (52 atoms, 18 k-points, bands at 4 k-points): 5.3 min on 32 vCPUs (AMD EPYC).", "Our DFT code, r²SCAN single point with band energies (52 atoms, 30 k-points, bands at 4 k-points): 18 s on 16 vCPUs (AMD EPYC).", "Our DFT code, r²SCAN DFPT Γ-point phonons, permittivity and Born charges with their ground state (52 atoms, 24 k-points, further k-points of its own for the field's response): 6.8 min on 16 vCPUs (AMD EPYC).", "pydefect, finite-size charge corrections, 9 runs: 3 to 6 s each on 4 vCPUs, summing to 41 s.", "Its runs, timed or not, include those on the perfect crystal, and the semilocal search for the defect's structures."]}}